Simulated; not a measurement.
{"property": "XPS core-level shifts at a defect", "host": "α-quartz SiO₂", "formula": "SiO2", "space_group": "P3_221", "defect": "F on a site of O next to F on a site of O", "symbol": "F_O–F_O(0)", "charge": 0, "series": ["Core-level shifts of F in α-quartz SiO₂", "Core-level shifts of the host's atoms around a guest on a site of O next to F on a site of O in α-quartz SiO₂"], "method": "Every value is calculated by DFT, and not measured, in the plane-wave PAW program VASP 6.6.1. The cell has 144 sites, on a lattice from r²SCAN in our DFT code, with one mean-value k-point, a cutoff of 410 eV and the PAW files F, O and Si_GW. The start is the lowest state of this charge in an earlier search of many sites, shapes and spins, in r²SCAN and HSE06. Its relaxation is in the meta-GGA r²SCAN, as a closed shell. That state's bonds, charges and core levels are used to choose at most three atoms, within 5.5 Å of the defect. On that structure, r²SCAN, the screened hybrid HSE06 and the GGA PBEsol give each one's binding energy as the difference of two total energies (ΔSCF), without and with a whole core hole. Its electron leaves the cell, the valence electrons relax, and the atoms and the other core electrons are held. The hole has no spin, and there is no spin–orbit coupling. Such an energy holds a constant of the PAW file, so only its shift is given, from a reference in the same supercell. Our own code aligns each cell with the perfect one by its far atoms' core levels, and takes out the potential of a charged defect's images, as Kumagai and Oba's point charges (Phys. Rev. B 89, 195205) in the crystal's calculated static permittivity. Bader charges are from critic2, with the smooth valence density summed in the whole density's basins, so they can differ from all-electron ones. The warm-ups start from neutral atoms' density, which in a charged cell draws a harmless warning from VASP's mixer (BRMIX).", "definitions": "A positive shift is to a higher binding energy. It's that between two peaks of one sample, with one Fermi level, in the limit of few defects. A defect that moves the Fermi level also moves all the peaks together, which isn't counted. A charged defect's own potential is counted, with no screening by free carriers or by a nearby defect of the other sign. The initial-state part is from the Kohn–Sham core level in the ground state, and the screening part is the rest, which is negative where the electrons screen the hole better than at the reference. The final state is the one that an SCF with a closed shell reached, and there are no satellites, widths or intensities. Few atoms lie beside a dilute defect, so a shift doesn't show that its peak could be seen. A small v is a vacancy.", "lab_check": "This method missed its lab check, whose mark was a mean miss of 25%. On 36 shifts of a host's atom with one or two known bonds changed, r²SCAN's mean miss was 0.63 eV, or 56% of the measured shifts' mean size (59% in HSE06 and 52% in PBEsol). Of the 34 that were measured at 0.3 eV or more, it gave 33 the right sign and 1 almost no shift, but it gave the smaller shift of Si–H in silicon the wrong sign. All are lines of O, C, Si, Ge or As, so no metal's line was checked, and none was measured at a lone defect in a bulk crystal. They are of the same bond at a surface, at an interface or in a film, where its strain, screening and charge differ. Our shift was too large in 13 of the 14 where our defect was charged (mostly O–H), and too small in 15 of the 22 where it was neutral. On 6 shifts between two forms of a guest, mostly in heavily doped or implanted samples, r²SCAN's mean miss was 2.55 eV (89%), with every sign right. Most of that miss is from two shifts in SiO₂ between forms of opposite charge, which it made about 2.5 times too large.", "known_error": "In our tests in r²SCAN, a cell about twice as large moved 35 shifts at 16 charged defects by a mean 0.02 eV (1.5% of their mean size) and at most 0.08, and 12 shifts at 6 neutral ones by a mean 0.04 eV (6%) and at most 0.15, at a deep defect in silicon. A cutoff of 600 eV with harder PAW files for the light elements moved 20 shifts by a mean 0.01 eV (0.7%). Like atoms' core levels in the perfect cells differ by up to 0.04 eV, and mostly by under 0.01, so a shift of under 0.1 eV means little. Searching 61 defects again, with three times the random moves, found a lower state at 7 of their 183 stable charges (4%).", "notes": ["In our tests on a few gas molecules, the frozen core of this PAW file for Si made Si 2p shifts about 10% larger than all-electron ΔSCF's in PySCF with bonds to F or Cl, and about 20% with bonds to O."], "lines": [{"line": "F 1s", "atom": "F1", "which": "the defect's own F", "neighbours_in_r²SCAN": "1 Si at 1.60 Å", "Bader_charge_in_r²SCAN_e": -0.85, "against": "the line of F_O(+1) in the same crystal", "shift_eV": {"r²SCAN": -4.51, "HSE06": -4.53, "PBEsol": -4.37}, "agreement_between_methods": "The three methods agree on the sign. They span 0.16 eV, or 4% of their mean size.", "parts_in_r²SCAN_eV": {"initial_state": -4.39, "screening": -0.12}, "alignment_and_images_included_in_r²SCAN_eV": -0.73, "reference_sites_in_r²SCAN": [{"neighbours": "2 Si at 1.74 to 1.77 Å", "Bader_charge_e": -0.88}]}, {"line": "F 1s", "atom": "F2", "which": "the defect's own F", "neighbours_in_r²SCAN": "1 Si at 1.58 Å", "Bader_charge_in_r²SCAN_e": -0.85, "against": "the line of F_O(+1) in the same crystal", "shift_eV": {"r²SCAN": -3.83, "HSE06": -3.84, "PBEsol": -3.7}, "agreement_between_methods": "The three methods agree on the sign. They span 0.14 eV, or 4% of their mean size.", "parts_in_r²SCAN_eV": {"initial_state": -4.04, "screening": 0.21}, "alignment_and_images_included_in_r²SCAN_eV": -0.73, "reference_sites_in_r²SCAN": [{"neighbours": "2 Si at 1.74 to 1.77 Å", "Bader_charge_e": -0.88}]}, {"line": "Si 2p", "atom": "Si3", "which": "the Si whose bonds the defect changes most, or one of several such, which is on or near a site of its own, 1.1 Å from the nearest part of the defect", "neighbours_in_r²SCAN": "1 F at 1.60 Å, 2 O at 1.62 to 1.63 Å and 1 Si at 2.33 Å", "Bader_charge_in_r²SCAN_e": 2.42, "against": "the line of Si in the perfect crystal", "shift_eV": {"r²SCAN": -0.52, "HSE06": -0.45, "PBEsol": -0.44}, "agreement_between_methods": "The three methods agree on the sign. They span 0.08 eV, or 17% of their mean size.", "parts_in_r²SCAN_eV": {"initial_state": -0.2, "screening": -0.32}, "alignment_and_images_included_in_r²SCAN_eV": 0.0, "reference_sites_in_r²SCAN": [{"neighbours": "4 O at 1.61 to 1.62 Å", "Bader_charge_e": 3.23}]}], "structure_in_r²SCAN": {"shape": "One F lies between the sites, with 1 Si at 1.60 Å. One F lies 0.87 Å from a 2-fold site of O, with 1 Si at 1.58 Å. A 2-fold site of O is empty, 1.40 Å from the F and 3.30 Å from the F. Those two atoms are 2.37 Å apart. Of the host's other atoms, these have drawn together: Si–Si from 3.06 to 2.33 Å.", "largest_force_eV_per_Å": 0.02, "triplet_above_the_closed_shell_at_this_structure_and_k_point_eV": 5.8, "nearest_and_most_shifted_atoms": {"columns": "atom, x, y and z (Å from the defect's middle), Bader charge (e), and initial-state shift (eV; F 1s, O 1s and Si 2p) from its own site in the perfect crystal, or for one of the defect's own atoms from its reference", "rows": ["F1 -0.638 0.257 0.071 -0.85 -4.39", "F2 0.610 -1.589 -0.747 -0.85 -4.04", "Si3 0.848 0.699 0.483 +2.42 -0.20", "Si4 0.068 -2.432 -1.968 +3.24 +0.19", "Si5 0.190 2.458 1.867 +2.48 -0.43", "O6 1.687 1.000 -0.882 -1.61 +0.03", "O7 -0.982 1.896 2.866 -1.62 +0.01", "O8 1.695 -0.393 1.331 -1.61 +0.03", "O9 1.376 -2.738 -2.834 -1.61 +0.07", "O10 -0.378 3.767 1.092 -1.62 +0.00", "O11 -0.617 -3.733 -1.328 -1.61 +0.20", "O12 -0.998 -1.578 -2.815 -1.61 +0.18", "O13 2.521 -2.875 0.710 -1.61 -0.07", "O14 -3.102 -0.479 1.191 -1.61 -0.06", "O15 -3.142 0.773 -1.167 -1.61 -0.06", "O16 1.472 2.937 2.739 -1.62 -0.12", "Si17 -1.494 -4.155 -0.027 +3.23 +0.15", "O18 -2.365 -2.921 0.545 -1.61 +0.14"]}, "references": {"F_O(+1)": "One F lies on a 2-fold site of O, with 2 Si at 1.74 to 1.77 Å."}, "primitive_cell_Å": ["4.9192 0.0000 0.0000", "-2.4596 4.2602 0.0000", "0.0000 0.0000 5.4160"], "supercell_matrix": [[-2, 1, 0], [-2, -3, 0], [2, 1, 2]], "nearest_image_Å": 13}, "run_times": ["r²SCAN relaxation in VASP, with core levels and a triplet's single point, 2 runs (144 atoms): 663 to 1,418 s each on 16 vCPUs (AMD EPYC).", "r²SCAN relaxation of the perfect cell in VASP, with core levels and Bader charges (144 atoms): 271 s on 16 vCPUs (Intel Xeon).", "r²SCAN single point in VASP, and its Bader charges in critic2, 3 runs (144 atoms): 191 to 199 s each on 16 vCPUs (AMD EPYC, Intel Xeon).", "r²SCAN single points without a core hole and with each, in VASP, from a semilocal warm-up, 4 runs (144 atoms): 193 to 563 s each on 16 vCPUs (AMD EPYC, Intel Xeon).", "HSE06 single point without a core hole, in VASP, from a semilocal warm-up, 3 runs (144 atoms): 461 to 608 s each on 16 vCPUs (AMD EPYC).", "HSE06 single point with a core hole, in VASP, from a semilocal warm-up, 6 runs (144 atoms): 673 to 1,044 s each on 16 vCPUs (AMD EPYC, Intel Xeon).", "PBEsol single points without a core hole and with each, in VASP, from a semilocal warm-up, 4 runs (144 atoms): 118 to 326 s each on 16 vCPUs (AMD EPYC).", "PBEsol single point without a core hole, in VASP, from a semilocal warm-up (144 atoms): 74 s on 16 vCPUs (Intel Xeon)."]}